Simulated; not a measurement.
{"formula": "Fe3Rh3Si2", "space_group": "R3m", "property": "orbital make-up of the electronic states", "method": {"name": "r²SCAN, with Löwdin's projections of the states", "program": "our DFT code", "known_error": "In our tests on 61 crystals, our DFT code and VASP agreed within 0.05 eV on a centre and 1 point on a share nine times in ten, but another choice of orbitals often changes a share by 10 to 60% of itself, and typically moves a centre by 0.1 eV, or by 0.3 for an early metal's d and 0.7 for a metal's p."}, "notes": ["Our DFT code projects the states on free atoms' orbitals, made orthogonal by Löwdin's method, and our own script averages over energy, so counts and shares are approximate.", "A shell's centre is the mean energy of the middle 80% of its filled states, over all its element's atoms, and its marks are the means around their 10% and 90% points. Its count includes its share of the bonds, so a formally empty shell has one too.", "Energies are from the Fermi level, and states are counted down to −12 eV, or −17 for Si 3p. A shell may have gaps between its marks, so its centre is a mean and needn't be a level. Weight in a distant band can pull a mark far out, and the centre too.", "Densities of states are of both spins, and are converged to about 5%, except beside narrow peaks and in dips. Those at the Fermi level are averaged over about 0.1 eV, so beside a steep edge they take in its tail.", "The rest of the states lies in shells that aren't named, such as most elements' outer s, or in no orbital, as between the atoms. Most metals' empty p shells aren't projected on, so their neighbours' counts and shares take in part of that weight.", "The remaining notes are on the crystal's structure and ground state.", "r²SCAN puts the magnetic metals Cr, Fe and Co too low in energy beside many of their compounds, so one that has been made can seem unstable, most of all where that element is among its competing phases.", "r²SCAN can give a metal moments that are too large, or that the real one lacks, and can choose the wrong order."], "structure": {"cell": {"a": 4.136, "c": 20.348}, "sites": [["Fe", "3a", 0, 0, 0], ["Fe", "3a", 0, 0, 0.1203], ["Fe", "3a", 0, 0, 0.4922], ["Rh", "3a", 0, 0, 0.3684], ["Rh", "3a", 0, 0, 0.62], ["Rh", "3a", 0, 0, 0.8725], ["Si", "3a", 0, 0, 0.2427], ["Si", "3a", 0, 0, 0.7486]], "relaxed_in": "r²SCAN", "starting_structure": "a guess, made by putting other elements into another crystal's structure, and relaxing or resizing it with learned potentials"}, "values": {"filled_shells": {"Fe 3d": {"electrons_per_atom": 6.6, "centre_eV": -3.52, "lower_mark_eV": -5.9, "upper_mark_eV": -1.3}, "Rh 4d": {"electrons_per_atom": 8.4, "centre_eV": -3.83, "lower_mark_eV": -6.4, "upper_mark_eV": -1.7}, "Si 3p": {"electrons_per_atom": 3.0, "centre_eV": -5.1, "lower_mark_eV": -7.3, "upper_mark_eV": -1.6}}, "states_at_the_fermi_level_per_eV_per_atom": 0.51, "mean_states_per_eV_per_atom_in_ranges_from_the_fermi_level": {"−1.5 to 0 eV": 0.45, "−0.3 to 0 eV": 0.26, "0 to 0.3 eV": 0.81, "0 to 1.5 eV": 0.88}, "shares_at_the_fermi_level_percent": {"Fe 3d": 48, "Rh 4d": 33, "Si 3p": 10, "the rest": 9}, "states_at_the_fermi_level_per_eV_per_atom_of_its_element": {"Fe 3d": 0.65, "Rh 4d": 0.45, "Si 3p": 0.21}}, "ground_state": {"method": "r²SCAN", "program": "our DFT code", "energy_above_hull_meV_per_atom": 52, "magnetic_order": "ferromagnetic"}, "notes_on_the_results": {"notes": ["Within 1.5 eV of the Fermi level the density of states, per eV and atom and averaged over about 0.1 eV, is highest (1.12) at +1.05 eV. It stays above half of that from +0.03 to +1.43 eV. Within 1.5 eV of the Fermi level it is lowest (0.20) at −0.20 eV."]}, "run_times": {"this_property": ["Our DFT code, r²SCAN single point with density of states (8 atoms, 10×10×10 k-mesh, 19×19×19 k-mesh for the density of states, spin-polarised): 94 s on 16 vCPUs (AMD EPYC)."]}}